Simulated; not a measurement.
{"formula": "Mg14CrBi", "space_group": "Amm2", "property": "Bader charges", "method": {"name": "r²SCAN, with Bader's analysis of the density", "program": "our DFT code", "known_error": "In our tests on over 100 crystals, our DFT code's and VASP's mean charges of an element differed by 0.01 e in the median, and by about 0.3 e at most, in perchlorates, where our DFT code's match a calculation with all the electrons."}, "notes": ["A Bader charge is not an oxidation state: in a salt it's usually smaller, and in an alloy it also counts how the atoms share the space.", "Our own script averages the atoms' charges, and gives any maximum of the density on a bond between two like atoms of a non-metal or metalloid to those atoms.", "Electrons between the atoms, as in an electride, count as an atom's unless the density has a maximum there.", "The values leave out spin–orbit coupling.", "The remaining notes are on the crystal's structure and ground state.", "r²SCAN puts the magnetic metals Cr, Fe and Co too low in energy beside many of their compounds, so one that has been made can seem unstable, most of all where that element is among its competing phases.", "r²SCAN can give a metal moments that are too large, or that the real one lacks, and can choose the wrong order."], "caution": "Some of these results are doubtful; see the notes after them.", "values": {"mean_charges_e": {"Mg": null, "Cr": -2.86, "Bi": -2.28}, "mean_basin_volumes_Å3": {"Mg": 15.6, "Cr": 49.2, "Bi": 47.9}, "electrons_outside_the_atoms_per_formula_unit": null}, "structure": {"cell": {"a": 10.317, "b": 6.347, "c": 10.986}, "sites": [["Mg", "2a", 0, 0, 0], ["Mg", "2a", 0, 0, 0.4995], ["Mg", "4c", 0.2455, 0, 0.6691], ["Mg", "4c", 0.2533, 0, 0.1647], ["Mg", "4d", 0, 0.249, 0.2505], ["Mg", "4e", 0.5, 0.251, 0.7491], ["Mg", "8f", 0.2513, 0.2442, 0.9166], ["Cr", "2b", 0.5, 0, 0.9999], ["Bi", "2b", 0.5, 0, 0.502]], "relaxed_in": "r²SCAN", "starting_structure": "a calculated one from the Alexandria database"}, "ground_state": {"method": "r²SCAN", "program": "our DFT code", "energy_above_hull_meV_per_atom": 70, "magnetic_order": "antiferromagnetic"}, "notes_on_the_results": {"notes": ["The density has maxima away from the nuclei, whose 4.46 electrons per formula unit belong to no atom.", "Some are so faint that a small change of the density could remove them. Mg has +0.69 e with them and about +0.37 without, so its charge is not settled.", "The basins leave out 12% of the cell, where the density is under 0.001 electrons per bohr³ or belongs to no atom."]}, "run_times": {"this_property": ["Our DFT code, r²SCAN single point with Bader charges (32 atoms, 320 k-points, spin-polarised): 11 min on 16 vCPUs (Intel Xeon)."]}}